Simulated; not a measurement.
{"subject": "Diffusion of Zr along the Σ5 (310)[001] symmetric tilt boundary of Cu (fcc)", "series": ["Solutes and the host's own atoms diffusing along the Σ5 (310)[001] symmetric tilt boundary of Cu (fcc), in which the moving element changes", "Diffusion of Zr along grain boundaries of Cu (fcc), in which the boundary changes", "Diffusion of Zr along the Σ5 (310)[001] symmetric tilt boundary of metals, in which the host changes"], "method": "Plane-wave PAW r²SCAN, at a cutoff of 450 eV, with no spin–orbit coupling, zero-point energy, tunnelling or entropy. The periodic cell has 160 sites and one defect, 9.1 Å from its images. Its size is fixed, as are the atoms at its second boundary, 11.6 Å away. The perfect crystal's cell has 108 sites, and meshes that are about as dense. A learned potential proposed the defect's forms and the hops between them, some of several atoms at once, within about 4.5 Å of the boundary. An optimiser of ours then relaxed on r²SCAN's forces the forms that might be lowest, and the forms and saddles of the lowest routes, aiming at 0.03 eV/Å, on 4 k-points and with a Gaussian smearing of 0.25 eV. Those runs had no spin. It passed by those of the host's hops that the potential, corrected by the case's DFT results, put about 0.3 eV or more under their route's top. Hops in which atoms pass from site to site in a ring round the cell were left out. Each relaxed hop was traced from end to end, in steps that move no atom by more than about 1 Å, so a short one may have no points but its ends and its top. No frequencies were calculated. Each energy is a single point on 32 k-points, with a search for lower electronic states, extrapolated from a smearing of 0.15 eV. There the program solves a few k-points and interpolates to the rest, and the search's trials take a coarser mesh. The other methods are such single points on r²SCAN's deciding structures, on 32 k-points, scaled to their own volume of Cu: PBEsol (360 eV, lengths × 0.9964) and RPBE (360 eV, lengths × 1.0269). Lengths, charges and moments are r²SCAN's. A route is a chain of hops that carries Zr on without end, at least partly along the named direction, and its migration barrier is its highest point over that defect's lowest form. A guest and its vacancy or extra atom travel together, within about half the cell's width, so routes on which they part are left out. Each activation energy counts from the lowest state in its own cell, so where the boundary binds the mover it can have a higher one than the crystal and still carry more. An activation energy adds the cost of forming that defect from the lowest state of Zr in the same cell, with the host's atoms taken from or given to the perfect crystal.", "known_errors": "In random cases without a gap, a second search, twice as hard and on another potential, changed the easiest direction's value by 0.03 eV on average (2% of the mean value), and by over 0.1 eV in 4 of 32, and the other direction's by 0.02 eV on average (1% of the mean value), and by over 0.1 eV in 3 of 32. In tests, mostly of metals' grain boundaries, a new search in a cell of about twice the area changed the easiest direction's value by 0.15 eV on average (8% of the mean value), and by over 0.1 eV in 7 of 12, and the other direction's by 0.13 eV on average (6% of the mean value), and by over 0.1 eV in 3 of 11. One ordered boundary or interface at 0 K isn't a real one, which is more disordered and has many routes.", "lab_check": "This sort missed its lab check, of activation energies in metals. Differences between guests in one metal were off by 0.41 eV, or 148% of their measured size. Differences between metals' self-diffusion were off by 0.50 eV, or 54% of their measured size. Most guests' measurements are of the triple product, which includes segregation, and were compared with the route's top over the guest in the perfect crystal. The median of three of our higher-energy boundaries stood for a polycrystal. Each was taken in its easiest direction, though a real polycrystal needs the harder ones too.", "clean_boundary": {"method": "r²SCAN", "crystal": "fcc", "sigma": 5, "disorientation_deg": 36.87, "energy_J_m2": 0.972, "excess_volume_A": 0.33, "work_of_separation_J_m2": 2.82, "roomiest_hole_radius_A": 2.03, "roomiest_hole_radius_in_the_bulk_A": 1.79, "repeat_in_coincidence_cells": 1, "found_by": "A search of 1,189 trials on interatomic potentials, ranked by the learned PET-MAD, varied the grains' slide, the boundary's number of atoms and its repeat, at the crystal's composition. r²SCAN relaxed the lowest candidates, and this is the lowest of those that ended soundly, or the simplest that ties with it."}, "doubts": ["Some of these results are doubtful; see the notes after them."], "in_the_perfect_crystal": [{"defect": "Zr on a site", "searched": {"PET-MAD": {"starts": 5, "forms": 1}, "r²SCAN": {"forms": 1}}, "forms": [{"form": "A", "Zr": {"neighbours_A": {"Cu": [2.63, 2.63, 2.63, 2.63, 2.63, 2.63, 2.63, 2.63, 2.63, 2.63, 2.64, 2.64]}, "next_atom_beyond_those_A": 3.56, "Voronoi_volume_A3": 12.9, "from_the_nearest_Cu_site_A": 0.0, "Bader_charge_e": 1.51}, "over_the_lowest_form_eV": {"r²SCAN": 0.0}}], "lowest_form_over_the_lowest_state_of_Zr_here_eV": {"r²SCAN": 0.0, "PBEsol": 0.0, "RPBE": 0.0}}, {"defect": "Zr in place of Cu, with one Cu vacancy", "searched": {"PET-MAD": {"starts": 20, "forms": 6, "paths": 9}, "r²SCAN": {"forms": 2, "paths": 2}}, "forms": [{"form": "A", "Zr": {"neighbours_A": {"Cu": [2.57, 2.57, 2.57, 2.57, 2.64, 2.64, 2.74, 2.74, 2.74, 2.74, 2.83]}, "next_atom_beyond_those_A": 3.25, "Voronoi_volume_A3": 14.6, "from_the_nearest_Cu_site_A": 0.35, "Bader_charge_e": 1.55}, "emptiest_Cu_site_before_it_was_emptied": {"neighbours_A": {"Cu": [2.53, 2.53, 2.53, 2.53, 2.53, 2.53, 2.53, 2.53, 2.53, 2.53, 2.53, 2.53]}, "next_atom_beyond_those_A": 3.58, "Voronoi_volume_A3": 11.4}, "nearest_atom_to_that_site_now_A": 2.18, "Zr_to_that_A": 2.18, "over_the_lowest_form_eV": {"r²SCAN": 0.0}}, {"form": "B", "Zr": {"neighbours_A": {"Cu": [2.62, 2.63, 2.63, 2.63, 2.63, 2.63, 2.63, 2.64, 2.64, 2.64, 2.65, 2.65]}, "next_atom_beyond_those_A": 3.54, "Voronoi_volume_A3": 12.9, "from_the_nearest_Cu_site_A": 0.03, "Bader_charge_e": 1.51}, "emptiest_Cu_site_before_it_was_emptied": {"neighbours_A": {"Cu": [2.53, 2.53, 2.53, 2.53, 2.53, 2.53, 2.53, 2.53, 2.53, 2.53, 2.53, 2.53]}, "next_atom_beyond_those_A": 3.58, "Voronoi_volume_A3": 11.4}, "nearest_atom_to_that_site_now_A": 2.42, "Zr_to_that_A": 4.36, "over_the_lowest_form_eV": {"r²SCAN": 0.24}}], "lowest_form_over_the_lowest_state_of_Zr_here_eV": {"r²SCAN": 0.86, "PBEsol": 0.96, "RPBE": 0.81}, "main_hops": [{"hop": 1, "between_forms": ["A", "A"], "atoms_that_move_A": [["Zr", 1.84]], "Zr_at_the_top": {"neighbours_A": {"Cu": [2.49, 2.49, 2.5, 2.5, 2.8, 2.81, 2.81, 2.81]}, "next_atom_beyond_those_A": 3.27, "Voronoi_volume_A3": 15.7, "Bader_charge_e": 1.59}, "top_over_its_two_ends_eV": {"r²SCAN": [0.28, 0.28]}, "top_over_the_lowest_form_eV": {"r²SCAN": 0.28}}, {"hop": 2, "between_forms": ["A", "B"], "atoms_that_move_A": [["Cu", 2.4]], "Cu_at_the_top": {"neighbours_A": {"Cu": [2.33, 2.34, 2.35, 2.35]}, "next_atom_beyond_those_A": 2.7, "Voronoi_volume_A3": 14.4, "Bader_charge_e": -0.0}, "top_over_its_two_ends_eV": {"r²SCAN": [0.7, 0.45]}, "top_over_the_lowest_form_eV": {"r²SCAN": 0.7}}], "lowest_route_in_any_direction": {"hops_in_a_repeat": 7, "repeat_A": 2.53, "highest_hop": 2, "migration_barrier_eV": {"r²SCAN": 0.7, "PBEsol": 0.71, "RPBE": 0.58}}}, {"defect": "Zr as an interstitial, or on a site beside an interstitial Cu atom", "not_calculated": "The learned potential put this defect's forms, and any routes that it found, over 1 eV above another's."}], "at_the_boundary": [{"defect": "Zr on a site", "searched": {"PET-MAD": {"starts": 25, "forms": 8}, "r²SCAN": {"forms": 1}}, "forms": [{"form": "A", "Zr": {"height_A": 0.0, "neighbours_A": {"Cu": [2.72, 2.73, 2.73, 2.73, 2.73, 2.73, 2.86, 2.86, 2.86, 2.87, 2.89, 2.89, 2.9, 2.91]}, "next_atom_beyond_those_A": 3.5, "Voronoi_volume_A3": 15.3, "from_the_nearest_Cu_site_A": 0.06, "Bader_charge_e": 1.67}, "over_the_lowest_form_eV": {"r²SCAN": 0.0}}], "lowest_form_over_the_lowest_state_of_Zr_here_eV": {"r²SCAN": 0.0, "PBEsol": 0.0, "RPBE": 0.0}}, {"defect": "Zr in place of Cu, with one Cu vacancy", "searched": {"PET-MAD": {"starts": 202, "forms": 150, "paths": 271}, "r²SCAN": {"forms": 11, "paths": 10, "further_tops_looked_at": 11}}, "forms": [{"form": "A", "Zr": {"height_A": 0.0, "neighbours_A": {"Cu": [2.69, 2.69, 2.71, 2.87, 2.88, 2.88, 2.88, 3.0, 3.0, 3.12, 3.12, 3.12, 3.13]}, "next_atom_beyond_those_A": 3.42, "Voronoi_volume_A3": 17.1, "from_the_nearest_Cu_site_A": 1.15, "Bader_charge_e": 1.63}, "emptiest_Cu_site_before_it_was_emptied": {"height_A": 1.15, "neighbours_A": {"Cu": [2.29, 2.42, 2.44, 2.44, 2.44, 2.51, 2.52, 2.52, 2.65, 2.65]}, "next_atom_beyond_those_A": 3.43, "Voronoi_volume_A3": 11.9}, "nearest_atom_to_that_site_now_A": 1.15, "Zr_to_that_A": 1.15, "over_the_lowest_form_eV": {"r²SCAN": 0.0}}, {"form": "B", "Zr": {"height_A": 0.03, "neighbours_A": {"Cu": [2.71, 2.71, 2.72, 2.73, 2.73, 2.74, 2.85, 2.85, 2.86, 2.87, 2.88, 2.9, 2.91]}, "next_atom_beyond_those_A": 3.51, "Voronoi_volume_A3": 15.7, "from_the_nearest_Cu_site_A": 0.07, "Bader_charge_e": 1.65}, "emptiest_Cu_site_before_it_was_emptied": {"height_A": 2.71, "neighbours_A": {"Cu": [2.44, 2.44, 2.5, 2.51, 2.51, 2.52, 2.52, 2.54, 2.56, 2.56, 2.56, 2.89]}, "next_atom_beyond_those_A": 3.55, "Voronoi_volume_A3": 11.6}, "nearest_atom_to_that_site_now_A": 2.45, "Zr_to_that_A": 2.84, "over_the_lowest_form_eV": {"r²SCAN": 0.75}}, {"form": "C", "Zr": {"height_A": 1.03, "neighbours_A": {"Cu": [2.61, 2.62, 2.66, 2.71, 2.74, 2.75, 2.78, 2.86, 2.87, 2.93, 3.0, 3.03, 3.13, 3.24, 3.34]}, "next_atom_beyond_those_A": 3.82, "Voronoi_volume_A3": 15.7, "from_the_nearest_Cu_site_A": 0.64, "Bader_charge_e": 1.63}, "emptiest_Cu_site_before_it_was_emptied": {"height_A": 0.0, "neighbours_A": {"Cu": [2.41, 2.41, 2.43, 2.43, 2.43, 2.43, 2.51, 2.51, 2.56, 2.56]}, "next_atom_beyond_those_A": 3.46, "Voronoi_volume_A3": 11.4}, "nearest_atom_to_that_site_now_A": 1.92, "Zr_to_that_A": 1.92, "over_the_lowest_form_eV": {"r²SCAN": 0.76}}, {"form": "D", "Zr": {"height_A": 1.92, "neighbours_A": {"Cu": [2.49, 2.59, 2.63, 2.65, 2.65, 2.71, 2.78, 2.83, 2.84, 2.88, 2.98, 3.13, 3.24]}, "next_atom_beyond_those_A": 3.59, "Voronoi_volume_A3": 15.3, "from_the_nearest_Cu_site_A": 0.44, "Bader_charge_e": 1.57}, "emptiest_Cu_site_before_it_was_emptied": {"height_A": 1.56, "neighbours_A": {"Cu": [2.43, 2.43, 2.52, 2.52, 2.53, 2.53, 2.53, 2.55, 2.55, 2.56, 2.82, 3.13]}, "next_atom_beyond_those_A": 3.55, "Voronoi_volume_A3": 12.2}, "nearest_atom_to_that_site_now_A": 2.12, "Zr_to_that_A": 2.12, "over_the_lowest_form_eV": {"r²SCAN": 1.56}}, {"form": "E", "Zr": {"height_A": 2.52, "neighbours_A": {"Cu": [2.56, 2.57, 2.6, 2.62, 2.63, 2.65, 2.67, 2.68, 2.7, 2.71, 2.75, 2.87]}, "next_atom_beyond_those_A": 3.37, "Voronoi_volume_A3": 13.4, "from_the_nearest_Cu_site_A": 0.19, "Bader_charge_e": 1.51}, "emptiest_Cu_site_before_it_was_emptied": {"height_A": 0.0, "neighbours_A": {"Cu": [2.41, 2.41, 2.43, 2.43, 2.43, 2.43, 2.51, 2.51, 2.56, 2.56]}, "next_atom_beyond_those_A": 3.46, "Voronoi_volume_A3": 11.4}, "nearest_atom_to_that_site_now_A": 2.19, "Zr_to_that_A": 4.17, "over_the_lowest_form_eV": {"r²SCAN": 1.73}}, {"form": "F", "Zr": {"height_A": 0.85, "neighbours_A": {"Cu": [2.4, 2.63, 2.67, 2.68, 2.69, 2.69, 2.73, 2.76, 2.88, 2.91, 3.06, 3.13]}, "next_atom_beyond_those_A": 3.35, "Voronoi_volume_A3": 14.8, "from_the_nearest_Cu_site_A": 0.42, "Bader_charge_e": 1.54}, "emptiest_Cu_site_before_it_was_emptied": {"height_A": 0.0, "neighbours_A": {"Cu": [2.41, 2.41, 2.43, 2.43, 2.43, 2.43, 2.51, 2.51, 2.56, 2.56]}, "next_atom_beyond_those_A": 3.46, "Voronoi_volume_A3": 11.4}, "nearest_atom_to_that_site_now_A": 2.23, "Zr_to_that_A": 4.19, "over_the_lowest_form_eV": {"r²SCAN": 1.75}}, {"form": "G", "Zr": {"height_A": 0.84, "neighbours_A": {"Cu": [2.42, 2.62, 2.65, 2.67, 2.7, 2.71, 2.73, 2.78, 2.8, 2.89, 2.97, 3.11]}, "next_atom_beyond_those_A": 3.25, "Voronoi_volume_A3": 14.6, "from_the_nearest_Cu_site_A": 0.46, "Bader_charge_e": 1.54}, "emptiest_Cu_site_before_it_was_emptied": {"height_A": 2.1, "neighbours_A": {"Cu": [2.41, 2.42, 2.51, 2.51, 2.53, 2.53, 2.55, 2.55, 2.55, 2.55, 2.83, 2.83]}, "next_atom_beyond_those_A": 3.56, "Voronoi_volume_A3": 11.8}, "nearest_atom_to_that_site_now_A": 2.04, "Zr_to_that_A": 5.34, "over_the_lowest_form_eV": {"r²SCAN": 1.97}}], "main_hops": [{"hop": 1, "between_forms": ["one that isn't listed", "D"], "atoms_that_move_A": [["Cu", 2.05], ["Cu", 1.0]], "Cu_at_the_top": {"height_A": 1.11, "neighbours_A": {"Cu": [2.35, 2.35, 2.41, 2.43, 2.59, 2.64, 2.7, 2.89]}, "next_atom_beyond_those_A": 2.99, "Voronoi_volume_A3": 14.1, "Bader_charge_e": -0.05}, "top_over_the_lowest_form_eV": {"r²SCAN": 1.61}}, {"hop": 2, "between_forms": ["one that isn't listed", "D"], "atoms_that_move_A": [["Cu", 1.51]], "Cu_at_the_top": {"height_A": 1.12, "neighbours_A": {"Cu": [2.35, 2.36, 2.41, 2.42, 2.59, 2.63, 2.68, 2.92, 2.94]}, "next_atom_beyond_those_A": 3.03, "Voronoi_volume_A3": 14.1, "Bader_charge_e": -0.05}, "top_over_the_lowest_form_eV": {"r²SCAN": 1.61}}, {"hop": 3, "between_forms": ["C", "D"], "atoms_that_move_A": [["Cu", 2.67], ["Zr", 2.22]], "Zr_at_the_top": {"height_A": 1.72, "neighbours_A": {"Cu": [2.47, 2.53, 2.61, 2.67, 2.72, 2.77, 2.86, 2.87, 2.92, 2.93]}, "next_atom_beyond_those_A": 3.27, "Voronoi_volume_A3": 16.1, "Bader_charge_e": 1.59}, "top_over_its_two_ends_eV": {"r²SCAN": [0.97, 0.17]}, "top_over_the_lowest_form_eV": {"r²SCAN": 1.73}}, {"hop": 4, "between_forms": ["B", "E"], "atoms_that_move_A": [["Zr", 2.66], ["Cu", 2.6]], "Zr_at_the_top": {"height_A": 1.65, "neighbours_A": {"Cu": [2.6, 2.68, 2.69, 2.74, 2.74, 2.85, 2.87, 2.96, 3.04, 3.12, 3.14, 3.2, 3.23]}, "next_atom_beyond_those_A": 3.33, "Voronoi_volume_A3": 16.7, "Bader_charge_e": 1.64}, "top_over_its_two_ends_eV": {"r²SCAN": [1.19, 0.21]}, "top_over_the_lowest_form_eV": {"r²SCAN": 1.94}}, {"hop": 5, "between_forms": ["G", "A"], "atoms_that_move_A": [["Cu", 2.36], ["Cu", 1.97], ["Zr", 0.89]], "Zr_at_the_top": {"height_A": 0.77, "neighbours_A": {"Cu": [2.46, 2.65, 2.67, 2.7, 2.73, 2.75, 2.75, 2.78, 2.79, 2.84, 2.9, 3.14]}, "next_atom_beyond_those_A": 3.27, "Voronoi_volume_A3": 14.8, "Bader_charge_e": 1.55}, "top_over_its_two_ends_eV": {"r²SCAN": [0.11, 2.08]}, "top_over_the_lowest_form_eV": {"r²SCAN": 2.08}}, {"hop": 6, "between_forms": ["F", "G"], "atoms_that_move_A": [["Cu", 1.86]], "Cu_at_the_top": {"height_A": 0.91, "neighbours_A": {"Cu": [2.42, 2.43, 2.48, 2.51, 2.58, 2.65, 2.88, 2.96, 3.02]}, "next_atom_beyond_those_A": 3.04, "Voronoi_volume_A3": 14.7, "Bader_charge_e": 0.06}, "top_over_its_two_ends_eV": {"r²SCAN": [0.34, 0.12]}, "top_over_the_lowest_form_eV": {"r²SCAN": 2.09}}], "lowest_route_along_[001]": {"hops_in_a_repeat": 5, "repeat_A": {"[001]": 3.58, "[1-30]": 0.0}, "highest_hop": 3, "migration_barrier_eV": {"r²SCAN": 1.73, "PBEsol": 1.79, "RPBE": 1.42}}, "lowest_route_along_[1-30]": {"highest_hop": 6, "migration_barrier_eV": {"r²SCAN": 2.09, "PBEsol": 2.13, "RPBE": 1.69}}}, {"defect": "Zr as an interstitial, or on a site beside an interstitial Cu atom", "searched": {"PET-MAD": {"starts": 132, "forms": 59, "paths": 506}, "r²SCAN": {"forms": 13, "paths": 11, "further_tops_looked_at": 16}}, "forms": [{"form": "A", "Zr": {"height_A": 0.0, "neighbours_A": {"Cu": [2.74, 2.74, 2.74, 2.74, 2.74, 2.75, 2.88, 2.88, 2.9, 2.9, 2.91, 2.91, 2.91, 2.92]}, "next_atom_beyond_those_A": 3.45, "Voronoi_volume_A3": 15.5, "from_the_nearest_Cu_site_A": 0.08, "Bader_charge_e": 1.68}, "Cu_atom_farthest_off_a_site": {"height_A": 0.02, "neighbours_A": {"Cu": [2.3, 2.3, 2.31, 2.37, 2.37, 2.37, 2.37, 2.51, 2.52, 2.75, 2.8]}, "next_atom_beyond_those_A": 3.8, "Voronoi_volume_A3": 10.4, "from_the_nearest_Cu_site_A": 1.91}, "Zr_to_that_A": 3.82, "host_atoms_well_off_their_sites": 1, "over_the_lowest_form_eV": {"r²SCAN": 0.0}}, {"form": "B", "Zr": {"height_A": 1.19, "neighbours_A": {"Cu": [2.58, 2.59, 2.65, 2.65, 2.65, 2.79, 2.8, 2.82, 2.82, 2.83, 2.86, 2.96, 3.1, 3.14, 3.15]}, "next_atom_beyond_those_A": 3.58, "Voronoi_volume_A3": 14.5, "from_the_nearest_Cu_site_A": 0.5, "Bader_charge_e": 1.62}, "Cu_atom_farthest_off_a_site": {"height_A": 0.2, "neighbours_A": {"Cu": [2.25, 2.31, 2.35, 2.38, 2.38, 2.38, 2.38, 2.53, 2.53, 2.58]}, "next_atom_beyond_those_A": 3.1, "Voronoi_volume_A3": 10.4, "from_the_nearest_Cu_site_A": 1.87}, "Zr_to_that_A": 4.82, "host_atoms_well_off_their_sites": 1, "over_the_lowest_form_eV": {"r²SCAN": 1.05}}, {"form": "C", "Zr": {"height_A": 0.0, "neighbours_A": {"Cu": [2.57, 2.58, 2.63, 2.63, 2.72, 2.81, 2.84, 2.85, 2.88, 2.88, 3.04, 3.08]}, "next_atom_beyond_those_A": 3.44, "Voronoi_volume_A3": 15.8, "from_the_nearest_Cu_site_A": 1.14, "Bader_charge_e": 1.62}, "Cu_atom_farthest_off_a_site": {"height_A": 0.05, "neighbours_A": {"Cu": [2.31, 2.34, 2.34, 2.35, 2.35, 2.36, 2.36, 2.48, 2.77, 2.93], "Zr": [2.88]}, "next_atom_beyond_those_A": 3.81, "Voronoi_volume_A3": 10.8, "from_the_nearest_Cu_site_A": 1.99}, "Zr_to_that_A": 2.88, "host_atoms_well_off_their_sites": 2, "over_the_lowest_form_eV": {"r²SCAN": 1.44}}, {"form": "D", "Zr": {"height_A": 0.27, "neighbours_A": {"Cu": [2.52, 2.62, 2.63, 2.65, 2.66, 2.71, 2.73, 2.75, 2.78, 2.8, 2.87, 2.95]}, "next_atom_beyond_those_A": 3.28, "Voronoi_volume_A3": 14.3, "from_the_nearest_Cu_site_A": 0.32, "Bader_charge_e": 1.55}, "Cu_atom_farthest_off_a_site": {"height_A": 1.7, "neighbours_A": {"Cu": [2.34, 2.38, 2.4, 2.49, 2.51, 2.54, 2.55, 2.62, 2.63], "Zr": [2.8]}, "next_atom_beyond_those_A": 3.06, "Voronoi_volume_A3": 12.4, "from_the_nearest_Cu_site_A": 1.38}, "Zr_to_that_A": 2.8, "host_atoms_well_off_their_sites": 5, "over_the_lowest_form_eV": {"r²SCAN": 1.73}}, {"form": "E", "Zr": {"height_A": 0.78, "neighbours_A": {"Cu": [2.47, 2.55, 2.59, 2.7, 2.71, 2.76, 2.76, 2.79, 2.79, 2.83, 2.99, 2.99, 3.03, 3.04]}, "next_atom_beyond_those_A": 3.77, "Voronoi_volume_A3": 14.3, "from_the_nearest_Cu_site_A": 1.7, "Bader_charge_e": 1.56}, "host_atoms_well_off_their_sites": 3, "over_the_lowest_form_eV": {"r²SCAN": 1.85}}], "main_hops": [{"hop": 1, "between_forms": ["one that isn't listed", "D"], "atoms_that_move_A": [["Cu", 1.83], ["Cu", 1.75], ["Cu", 1.69], ["Cu", 1.49], ["Cu", 1.2], ["Cu", 1.09]], "Cu_at_the_top": {"height_A": 1.64, "neighbours_A": {"Cu": [2.35, 2.37, 2.39, 2.44, 2.49, 2.49, 2.51, 2.61, 2.66, 2.66]}, "next_atom_beyond_those_A": 3.1, "Voronoi_volume_A3": 12.0, "Bader_charge_e": -0.03}, "top_over_the_lowest_form_eV": {"r²SCAN": 1.89}}, {"hop": 2, "between_forms": ["D", "C"], "atoms_that_move_A": [["Cu", 1.48], ["Cu", 1.43], ["Cu", 1.41], ["Cu", 1.28], ["Zr", 1.07], ["Cu", 0.85], ["Cu", 0.81]], "Zr_at_the_top": {"height_A": 0.2, "neighbours_A": {"Cu": [2.56, 2.58, 2.62, 2.63, 2.63, 2.7, 2.7, 2.75, 2.76, 2.81, 2.9, 2.96]}, "next_atom_beyond_those_A": 3.23, "Voronoi_volume_A3": 14.2, "Bader_charge_e": 1.56}, "top_over_its_two_ends_eV": {"r²SCAN": [0.19, 0.48]}, "top_over_the_lowest_form_eV": {"r²SCAN": 1.92}}, {"hop": 3, "between_forms": ["C", "one that isn't listed"], "atoms_that_move_A": [["Cu", 2.44], ["Zr", 1.29]], "Zr_at_the_top": {"height_A": 0.03, "neighbours_A": {"Cu": [2.52, 2.61, 2.73, 2.74, 2.79, 2.8, 2.81, 2.83, 2.88, 2.91, 3.01, 3.02, 3.03, 3.07]}, "next_atom_beyond_those_A": 3.28, "Voronoi_volume_A3": 15.4, "Bader_charge_e": 1.65}, "top_over_the_lowest_form_eV": {"r²SCAN": 2.04}}, {"hop": 4, "between_forms": ["one that isn't listed", "one that isn't listed"], "atoms_that_move_A": [["Cu", 2.5], ["Zr", 1.77], ["Cu", 1.47], ["Cu", 1.46], ["Cu", 1.31], ["Cu", 1.22], ["Cu", 1.12], ["Cu", 1.04], ["Cu", 0.94]], "Zr_at_the_top": {"height_A": 1.03, "neighbours_A": {"Cu": [2.63, 2.66, 2.69, 2.75, 2.77, 2.77, 2.78, 2.8, 2.82, 2.98, 3.04, 3.06, 3.18, 3.22]}, "next_atom_beyond_those_A": 3.34, "Voronoi_volume_A3": 15.8, "Bader_charge_e": 1.63}, "top_over_the_lowest_form_eV": {"r²SCAN": 2.06}}, {"hop": 5, "between_forms": ["E", "B"], "atoms_that_move_A": [["Cu", 2.2], ["Cu", 2.09], ["Zr", 1.25], ["Cu", 0.84], ["Cu", 0.83], ["Cu", 0.8]], "Zr_at_the_top": {"height_A": 0.88, "neighbours_A": {"Cu": [2.48, 2.61, 2.68, 2.71, 2.71, 2.74, 2.74, 2.74, 2.75, 2.8, 2.98, 2.98, 3.08, 3.09]}, "next_atom_beyond_those_A": 3.71, "Voronoi_volume_A3": 14.4, "Bader_charge_e": 1.58}, "top_over_its_two_ends_eV": {"r²SCAN": [0.29, 1.09]}, "top_over_the_lowest_form_eV": {"r²SCAN": 2.13}}], "lowest_route_along_[001]": {"hops_in_a_repeat": 18, "repeat_A": {"[001]": 3.58, "[1-30]": 0.0}, "highest_hop": 2, "migration_barrier_eV": {"r²SCAN": 1.92, "PBEsol": 1.92, "RPBE": 1.6}}, "lowest_route_along_[1-30]": {"hops_in_a_repeat": 12, "repeat_A": {"[001]": 3.58, "[1-30]": 5.66}, "highest_hop": 5, "migration_barrier_eV": {"r²SCAN": 2.13, "PBEsol": 2.14, "RPBE": 1.79}}}], "result": {"in the perfect crystal": {"carried_in_r²SCAN_by": "Zr in place of Cu, with one Cu vacancy", "activation_energy_eV": {"r²SCAN": 1.56, "PBEsol": 1.67, "RPBE": 1.38}}, "along [001]": {"carried_in_r²SCAN_by": "Zr as an interstitial, or on a site beside an interstitial Cu atom", "activation_energy_eV": {"r²SCAN": 2.15, "PBEsol": 2.16, "RPBE": 1.83}}, "along [1-30]": {"carried_in_r²SCAN_by": "Zr as an interstitial, or on a site beside an interstitial Cu atom", "activation_energy_eV": {"r²SCAN": 2.37, "PBEsol": 2.38, "RPBE": 2.02}}, "segregation_energy_eV_negative_if_bound": {"r²SCAN": -1.71, "PBEsol": -1.69, "RPBE": -1.4}, "easiest_top_over_the_lowest_state_in_the_perfect_crystal_eV": {"r²SCAN": 0.44, "PBEsol": 0.47, "RPBE": 0.43}, "easiest_direction_less_the_perfect_crystal_eV": {"r²SCAN": 0.6, "PBEsol": 0.49, "RPBE": 0.44}, "agreement": "The methods agree on the sign. In r²SCAN, PBEsol and RPBE the activation energy is higher along the boundary. They span 0.16 eV, or 27% of the largest.", "with_the_segregation_energy_counted": {"about": "That difference plus the segregation energy is the change in the activation energy of the flux of Zr, while it's dilute and in equilibrium with the perfect crystal. A strongly bound one soon fills its sites, and then gains less.", "easiest_direction_less_the_perfect_crystal_eV": {"r²SCAN": -1.11, "PBEsol": -1.2, "RPBE": -0.95}, "agreement": "The methods agree on the sign. In r²SCAN, PBEsol and RPBE that flux has a lower activation energy along the boundary. They span 0.25 eV, or 21% of the largest."}, "log10_rates": {"about": "The common logarithm of (kT/h) exp(−E/kT), per second, with that activation energy as E. The prefactor is assumed, and entropies and correlation are left out, so it may be off by a few powers of ten.", "at_100_C": {"easiest direction": {"r²SCAN": -16.1, "PBEsol": -16.3, "RPBE": -11.8, "spread": 4.5}, "perfect crystal": {"r²SCAN": -8.2, "PBEsol": -9.7, "RPBE": -5.7, "spread": 4.0}}, "at_400_C": {"easiest direction": {"r²SCAN": -2.9, "PBEsol": -3.0, "RPBE": -0.6, "spread": 2.4}, "perfect crystal": {"r²SCAN": 1.5, "PBEsol": 0.6, "RPBE": 2.8, "spread": 2.2}}}}, "structures": {"of": "Zr as an interstitial, or on a site beside an interstitial Cu atom, at the boundary, relaxed in r²SCAN", "cell_A": [[7.1513, 5.6536, 0.0], [-7.1513, 5.6536, 0.0], [0.0, 0.0, 23.2678]], "boundary_at_z_A": 11.63, "symbols": "Cu Cu Cu Cu Cu Cu Cu Cu Cu Cu Cu Cu Cu Cu Cu Cu Cu Cu Cu Cu Cu Cu Cu Cu Cu Cu Cu Cu Cu Cu Cu Cu Cu Cu Cu Cu Cu Cu Cu Cu Cu Cu Cu Cu Cu Cu Cu Cu Cu Cu Cu Cu Cu Cu Cu Cu Cu Cu Cu Cu Cu Cu Cu Cu Cu Cu Cu Cu Cu Cu Cu Cu Cu Cu Cu Cu Cu Cu Cu Cu Cu Cu Cu Cu Cu Cu Cu Cu Cu Cu Cu Cu Cu Cu Cu Cu Cu Cu Cu Cu Cu Cu Cu Cu Cu Cu Cu Cu Cu Cu Cu Cu Cu Cu Cu Cu Cu Cu Cu Cu Cu Cu Cu Cu Cu Cu Cu Cu Cu Cu Cu Cu Cu Cu Cu Cu Cu Cu Cu Cu Cu Cu Cu Cu Cu Cu Cu Cu Cu Cu Cu Cu Cu Cu Cu Cu Cu Cu Cu Cu Zr", "lowest_form_A": [[-0.89, 10.37, 0.0], [-2.68, 6.55, 0.0], [-2.68, 8.78, 1.15], [-0.89, 7.06, 1.56], [-0.89, 7.06, 21.7], [-2.68, 8.78, 22.12], [2.68, 4.71, 0.0], [0.89, 0.9, 0.0], [0.89, 3.13, 1.15], [2.68, 1.4, 1.56], [2.68, 1.4, 21.7], [0.89, 3.13, 22.12], [2.68, 10.37, 0.0], [0.89, 6.55, 0.0], [0.89, 8.78, 1.15], [2.68, 7.06, 1.56], [2.68, 7.06, 21.7], [0.89, 8.78, 22.12], [6.26, 10.37, 0.0], [4.47, 6.55, 0.0], [4.47, 8.78, 1.15], [6.26, 7.06, 1.56], [6.26, 7.06, 21.7], [4.47, 8.78, 22.12], [-2.68, 11.01, 2.08], [-0.89, 9.35, 2.69], [-2.68, 7.6, 3.28], [-0.89, 5.92, 3.81], [-2.68, 9.89, 4.36], [-0.88, 8.18, 4.95], [-2.67, 6.48, 5.51], [-0.89, 10.44, 6.05], [-2.68, 8.75, 6.6], [-0.85, 7.03, 7.22], [-2.7, 10.99, 7.73], [-0.9, 9.32, 8.3], [-2.68, 7.57, 8.78], [-0.88, 5.88, 9.49], [-2.64, 9.93, 9.96], [-1.1, 8.07, 10.45], [-2.8, 6.48, 11.63], [-0.9, 10.27, 11.63], [-1.12, 8.08, 12.82], [-2.65, 9.95, 13.3], [-0.87, 5.89, 13.76], [-2.69, 7.58, 14.49], [-0.9, 9.32, 14.97], [-2.7, 11.0, 15.54], [-0.85, 7.04, 16.04], [-2.68, 8.76, 16.67], [-0.89, 10.45, 17.21], [-2.67, 6.49, 17.75], [-0.88, 8.19, 18.31], [-2.68, 9.89, 18.9], [-0.89, 5.93, 19.46], [-2.68, 7.61, 19.99], [-0.89, 9.35, 20.57], [-2.68, 11.01, 21.18], [0.89, 5.36, 2.08], [2.69, 3.7, 2.68], [0.89, 1.95, 3.27], [2.69, 0.27, 3.81], [0.89, 4.23, 4.35], [2.68, 2.53, 4.93], [0.9, 0.83, 5.48], [2.66, 4.79, 6.05], [0.9, 3.09, 6.61], [2.67, 1.39, 7.17], [0.9, 5.33, 7.8], [2.68, 3.66, 8.29], [0.9, 1.95, 8.9], [2.71, 0.3, 9.48], [0.9, 4.12, 10.12], [2.84, 2.54, 10.45], [0.9, -1.29, 13.39], [2.8, 4.7, 11.63], [2.85, 2.55, 12.82], [0.9, 4.15, 13.13], [2.71, 0.31, 13.78], [0.9, 1.96, 14.36], [2.67, 3.67, 14.97], [0.9, 5.35, 15.46], [2.67, 1.4, 16.09], [0.9, 3.1, 16.66], [2.66, 4.8, 17.21], [0.9, 0.84, 17.79], [2.68, 2.54, 18.33], [0.9, 4.24, 18.92], [2.69, 0.27, 19.46], [0.9, 1.95, 20.0], [2.68, 3.7, 20.58], [0.9, 5.36, 21.18], [0.89, 11.01, 2.09], [2.68, 9.35, 2.69], [0.89, 7.6, 3.28], [2.68, 5.92, 3.81], [0.89, 9.88, 4.37], [2.67, 8.18, 4.95], [0.9, 6.48, 5.51], [2.68, 10.44, 6.05], [0.9, 8.74, 6.66], [2.65, 7.03, 7.22], [0.9, 11.03, 7.72], [2.69, 9.32, 8.3], [0.9, 7.59, 9.01], [2.67, 5.87, 9.49], [0.9, 9.99, 9.88], [2.89, 8.07, 10.45], [0.9, 6.21, 11.57], [2.7, 10.26, 11.63], [2.91, 8.08, 12.82], [0.9, 8.51, 11.65], [2.67, 5.89, 13.76], [0.9, 7.6, 14.25], [2.69, 9.33, 14.96], [0.9, 11.05, 15.56], [2.64, 7.04, 16.05], [0.9, 8.75, 16.61], [2.68, 10.45, 17.21], [0.9, 6.48, 17.75], [2.67, 8.19, 18.31], [0.9, 9.89, 18.89], [2.68, 5.93, 19.46], [0.9, 7.6, 19.99], [2.68, 9.35, 20.58], [0.9, 11.01, 21.18], [4.47, 11.01, 2.08], [6.26, 9.35, 2.69], [4.46, 7.6, 3.28], [6.25, 5.92, 3.81], [4.47, 9.89, 4.36], [6.26, 8.18, 4.93], [4.46, 6.48, 5.51], [6.28, 10.44, 6.05], [4.47, 8.74, 6.6], [6.28, 7.04, 7.17], [4.49, 10.99, 7.72], [6.27, 9.31, 8.29], [4.48, 7.57, 8.78], [6.24, 5.95, 9.48], [4.44, 9.93, 9.96], [6.1, 8.19, 10.45], [4.6, 6.48, 11.63], [6.14, 10.35, 11.63], [6.1, 8.2, 12.82], [4.45, 9.95, 13.3], [6.23, 5.96, 13.79], [4.49, 7.58, 14.5], [6.27, 9.33, 14.97], [4.49, 11.0, 15.54], [6.28, 7.05, 16.1], [4.47, 8.76, 16.67], [6.28, 10.45, 17.21], [4.46, 6.49, 17.75], [6.26, 8.19, 18.33], [4.47, 9.89, 18.9], [6.25, 5.93, 19.46], [4.46, 7.61, 19.99], [6.26, 9.35, 20.58], [4.47, 11.01, 21.18], [0.9, 1.02, 11.63]], "top_of_the_easiest_route_A": [[-0.89, 10.37, 0.0], [-2.68, 6.55, 0.0], [-2.68, 8.78, 1.15], [-0.89, 7.06, 1.56], [-0.89, 7.06, 21.7], [-2.68, 8.78, 22.12], [2.68, 4.71, 0.0], [0.89, 0.9, 0.0], [0.89, 3.13, 1.15], [2.68, 1.4, 1.56], [2.68, 1.4, 21.7], [0.89, 3.13, 22.12], [2.68, 10.37, 0.0], [0.89, 6.55, 0.0], [0.89, 8.78, 1.15], [2.68, 7.06, 1.56], [2.68, 7.06, 21.7], [0.89, 8.78, 22.12], [6.26, 10.37, 0.0], [4.47, 6.55, 0.0], [4.47, 8.78, 1.15], [6.26, 7.06, 1.56], [6.26, 7.06, 21.7], [4.47, 8.78, 22.12], [-2.68, 11.02, 2.08], [-0.89, 9.37, 2.68], [-2.67, 7.62, 3.27], [-0.88, 5.95, 3.8], [-2.67, 9.92, 4.35], [-0.88, 8.22, 4.93], [-2.66, 6.52, 5.5], [-0.88, 10.5, 6.04], [-2.66, 8.8, 6.61], [-0.87, 7.09, 7.18], [-2.67, 11.09, 7.7], [-0.86, 9.4, 8.27], [-2.62, 7.66, 8.86], [-0.84, 5.94, 9.47], [-2.66, 9.97, 9.87], [-0.83, 8.21, 10.45], [-2.7, 6.57, 11.21], [0.92, 8.87, 12.23], [-2.79, 9.72, 13.5], [-0.99, 5.72, 13.84], [-2.65, 7.59, 14.63], [-0.74, 9.21, 14.83], [-2.77, 10.91, 15.65], [-0.84, 6.98, 16.09], [-2.68, 8.71, 16.73], [-0.9, 10.38, 17.21], [-2.67, 6.43, 17.77], [-0.88, 8.14, 18.33], [-2.68, 9.86, 18.93], [-0.9, 5.89, 19.47], [-2.68, 7.58, 19.99], [-0.89, 9.33, 20.58], [-2.68, 11.0, 21.19], [0.9, 5.36, 2.08], [2.69, 3.71, 2.68], [0.91, 1.97, 3.26], [2.7, 0.3, 3.8], [0.91, 4.26, 4.35], [2.7, 2.57, 4.92], [0.92, 0.88, 5.48], [2.7, 4.84, 6.04], [0.92, 3.14, 6.58], [2.72, 1.45, 7.17], [0.92, 5.39, 7.76], [2.69, 3.73, 8.26], [0.96, 2.05, 8.85], [2.73, 0.35, 9.43], [0.97, 4.29, 10.11], [2.8, 2.66, 10.47], [2.7, 2.35, 12.82], [2.91, 4.84, 11.68], [5.92, 2.19, 12.75], [0.9, 4.11, 13.12], [3.55, 0.18, 13.47], [0.91, 1.87, 14.49], [2.58, 3.54, 15.06], [0.84, 5.24, 15.51], [2.69, 1.28, 16.1], [0.87, 3.02, 16.73], [2.63, 4.74, 17.26], [0.91, 0.78, 17.82], [2.68, 2.49, 18.35], [0.88, 4.2, 18.95], [2.69, 0.24, 19.47], [0.9, 1.92, 20.02], [2.68, 3.68, 20.59], [0.89, 5.35, 21.2], [0.9, 11.02, 2.08], [2.69, 9.37, 2.68], [0.9, 7.62, 3.27], [2.69, 5.95, 3.8], [0.9, 9.92, 4.35], [2.69, 8.22, 4.92], [0.9, 6.52, 5.5], [2.7, 10.5, 6.04], [0.9, 8.8, 6.6], [2.68, 7.1, 7.17], [0.92, 11.1, 7.72], [2.69, 9.4, 8.26], [0.9, 7.64, 8.83], [2.68, 5.99, 9.47], [0.89, 10.01, 9.94], [2.59, 8.26, 10.42], [0.93, 6.48, 11.53], [2.72, 10.39, 11.56], [2.92, 7.71, 12.72], [1.21, 11.09, 13.28], [2.64, 5.73, 13.92], [0.87, 7.42, 14.24], [2.61, 9.31, 14.7], [0.92, 10.94, 15.64], [2.61, 7.01, 16.06], [0.91, 8.68, 16.61], [2.69, 10.36, 17.21], [0.88, 6.43, 17.78], [2.66, 8.13, 18.34], [0.89, 9.84, 18.9], [2.67, 5.89, 19.49], [0.88, 7.58, 20.01], [2.68, 9.33, 20.58], [0.89, 11.0, 21.18], [4.47, 11.02, 2.08], [6.26, 9.37, 2.67], [4.47, 7.62, 3.26], [6.27, 5.95, 3.8], [4.48, 9.92, 4.35], [6.27, 8.23, 4.9], [4.48, 6.53, 5.48], [6.28, 10.48, 6.05], [4.49, 8.8, 6.59], [6.28, 7.12, 7.14], [4.5, 11.05, 7.75], [6.3, 9.37, 8.28], [4.47, 7.7, 8.81], [6.28, 6.06, 9.39], [4.49, 9.91, 9.99], [6.31, 8.28, 10.46], [4.44, 6.81, 11.1], [6.26, 10.47, 11.61], [6.38, 7.74, 12.74], [4.61, 9.43, 12.98], [6.17, 5.86, 14.22], [4.46, 7.5, 14.51], [6.26, 9.17, 14.92], [4.48, 10.86, 15.57], [6.24, 7.04, 16.26], [4.42, 8.68, 16.67], [6.25, 10.36, 17.22], [4.43, 6.44, 17.81], [6.23, 8.16, 18.42], [4.46, 9.85, 18.92], [6.25, 5.89, 19.47], [4.45, 7.58, 20.02], [6.25, 9.35, 20.61], [4.46, 11.0, 21.19], [1.04, 12.38, 11.18], [-1.02, 10.59, 11.83]]}, "notes_on_the_results": {"doubts": ["For Zr as an interstitial, or on a site beside an interstitial Cu atom, at the boundary: in this narrow cell it can travel through its periodic image, by a closed row of displaced atoms or by leaving a part of itself behind, which is no lone defect's route. Such forms, and the hops whose proposed paths do so, were set aside. ", "For Zr as an interstitial, or on a site beside an interstitial Cu atom, at the boundary: its highest hop along [001] moves 7 atoms at once, by 8.3 Å in all, in a cell only 9.1 Å wide, so its barrier may depend on that width.", "For Zr as an interstitial, or on a site beside an interstitial Cu atom, at the boundary: its highest hop along [1-30] moves 6 atoms at once, by 8.0 Å in all, in a cell only 9.1 Å wide, so its barrier may depend on that width."]}, "run_times": ["search for forms and paths on the learned potential PET-MAD, 27 runs (107 to 161 atoms): 2 to 4,413 s each on 8 vCPUs (AMD EPYC, Intel Xeon).", "search for forms and paths on the learned potential PET-MAD, 3 runs (159 to 161 atoms): 970 to 3,607 s each on 16 vCPUs (AMD EPYC, Intel Xeon).", "force constants on the learned potential PET-MAD, from which DFT's optimiser starts, 46 runs (159 to 161 atoms): 43 to 227 s each on 8 vCPUs (AMD EPYC, Intel Xeon).", "r²SCAN relaxations of forms, paths and saddles in the DFT code, 11 runs (160 to 161 atoms): 158 to 1,515 s each on 16 vCPUs (AMD EPYC, AMD EPYC 9755, Intel Xeon, Intel Xeon 6975P-C, Intel Xeon Platinum 8488C).", "r²SCAN single point, with a search for lower electronic states, in the DFT code, 7 runs (107 to 160 atoms): 371 to 1,348 s each on 16 vCPUs (AMD EPYC, AMD EPYC 9755, Intel Xeon 6975P-C).", "PBEsol stresses of the perfect crystal, for its lattice, in the DFT code (1 atoms): 4 s on 16 vCPUs (AMD EPYC).", "PBEsol single point, with a search for lower electronic states, in the DFT code, 2 runs (160 atoms): 453 to 472 s each on 16 vCPUs (AMD EPYC).", "RPBE stresses of the perfect crystal, for its lattice, in the DFT code (1 atoms): 5 s on 16 vCPUs (AMD EPYC).", "RPBE single point, with a search for lower electronic states, in the DFT code, 2 runs (160 atoms): 482 to 559 s each on 16 vCPUs (AMD EPYC).", "r²SCAN relaxations of forms, paths and saddles in the DFT code, 12 runs (107 to 159 atoms): 172 to 976 s each on 8 vCPUs (AMD EPYC 9755, Intel Xeon 6975P-C).", "r²SCAN relaxations of forms, paths and saddles in the DFT code, 39 runs (159 to 161 atoms): 10 to 63 s each on one H100.", "r²SCAN single point, with a search for lower electronic states, in the DFT code, 24 runs (108 to 161 atoms): 33 to 74 s each on one H100.", "PBEsol single point, with a search for lower electronic states, in the DFT code, 8 runs (159 to 161 atoms): 28 to 38 s each on one H100.", "RPBE single point, with a search for lower electronic states, in the DFT code, 8 runs (159 to 161 atoms): 29 to 39 s each on one H100.", "PBEsol single point, with a search for lower electronic states, in the DFT code, 4 runs (107 to 108 atoms): 311 to 636 s each on 8 vCPUs (AMD EPYC, AMD EPYC 9755).", "RPBE single point, with a search for lower electronic states, in the DFT code, 4 runs (107 to 108 atoms): 339 to 738 s each on 8 vCPUs (AMD EPYC, AMD EPYC 9755)."]}